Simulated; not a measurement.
{"property": "adsorption energy", "adsorbate": "NH3", "adsorbate_name": "ammonia", "adsorbate_formula": "H3N", "surface": "graphite(0001)", "series": ["Adsorption of the hydrides of C, N, O and F on graphite(0001), changing the element", "Adsorption of NHx on graphite(0001), changing the number of H", "Adsorption of NH3 on layered materials, changing the material"], "definition": "The energy of the slab with one adsorbate, less those of the relaxed clean slab and the free adsorbate, so that a negative one means binding. It has no zero-point, thermal or spin–orbit term.", "method": "Plane-wave PAW DFT, with a dipole correction and Gaussian smearing of 0.2 eV, extrapolated to none. r²SCAN+rVV10 relaxed the slabs at a cutoff of 570 eV with a shifted 3×3 mesh. rev-vdW-DF2 and RPBE-D3 are self-consistent single points on those structures, at 510 eV. D3 is the dftd3 library's, with zero damping for RPBE. The free adsorbate is in a box, at Γ with 0.01 eV of smearing. The DFT code's cutoffs are the middle of a smooth edge, and its single points have its search for lower electronic states. The slab's runs have no spin.", "slab": "The slab was cut from the bulk crystal, with 3 sheets. The lowest 2 are held. Its cell has 150 C, and one adsorbate on one side, which is 0.77 per nm².", "search": "The learned potential PET-MAD with D3 and another learned potential proposed poses from 208 starts and 48 further moves. DFT took a few steps in 10 trials, and went on to relax 4. The search was for the whole molecule, and didn't look for its reactions, whose products may lie much lower. Starts were put in contact, so a barrier may lie between the gas and a structure here.", "known_errors": "Against 9 measured energies of hydrocarbons, N₂ and CO on graphite or graphene, r²SCAN+rVV10 passed our check. It missed them by 0.01 eV on average (3% of their mean), and changes between like cases by 0.02 eV (7%). The other methods' errors in the energies were 6% in rev-vdW-DF2 and 6% in RPBE-D3. In 76 adsorptions of molecules on silicon and, less often, its oxide and nitride, mostly weak ones, the mean differences from our values corrected to CCSD(T) were 8% (0.05 eV) for r²SCAN+rVV10, 10% for rev-vdW-DF2, 12% for ωB97M-V, 15% for RPBE-D3 and 17% for HSE06-D3. In 70 random cases, two searches that were at least as thorough as this one differed by over 0.05 eV in five (by up to 1.2 eV, or about 50%), and in a sixth only one of them found a minimum with the molecule whole. So a lower structure is missed in a few per cent or more. In 25 cases, 1.3 to 2 times the area moved the energy by 0.02 eV on average (1%), and 0.19 at most. In 27 cases on nine crystalline faces, a slab half as thick again moved it by 0.01 eV on average (1%) and 0.08 at most, but on rutile TiO₂(110) the thickness moved it by up to 0.3 eV (12%).", "adsorption_energy_eV": {"r²SCAN+rVV10": -0.15, "rev-vdW-DF2": -0.13, "RPBE-D3": -0.15}, "agreement": "The 3 functionals agree on the sign. They span 0.02 eV, or 13% of r²SCAN+rVV10's value.", "in_r²SCAN+rVV10": {"geometry": {"about": "A bond here is a distance within 0.4 Å of the sum of two covalent radii, or 0.3 Å with H.", "binding": "No atom of it is within bonding distance of the surface, and it has no ordinary hydrogen bond.", "pair_that_comes_nearest_to_a_bond_ang": {"adsorbate N to surface C": 3.26}, "height_of_its_lowest_N_over_the_outermost_C_ang": 3.2, "its_most_changed_bonds_free_and_adsorbed_ang": {"N–H": [[1.013, 1.014], [1.013, 1.014], [1.013, 1.014]]}, "largest_move_in_the_slab_but_for_H_ang": {"C": 0.14}, "shortest_distance_to_its_periodic_images_ang": 10.71}, "parts_of_the_energy_eV": {"straining_the_slab": 0.01, "straining_the_adsorbate": 0.0, "joining_the_two_in_those_shapes": -0.16}, "rVV10's_term_within_the_whole_eV": -0.08, "bader_charges_e": {"net_on_the_adsorbate's_atoms": 0.0}, "dipole_of_the_free_adsorbate_debye": 1.5, "work_function_clean_and_covered_eV": [4.29, 4.2], "vibrations": {"about": "Harmonic and unscaled. The slab is fixed. Modes against the surface are rough, and those under 100 cm⁻¹ aren't listed.", "free_per_cm": [3594, 3594, 3467, 1668, 1667, 1039], "adsorbed_per_cm": [3584, 3578, 3455, 1662, 1659, 1047, 140, 120], "change_of_zero_point_energy_on_adsorption_eV": 0.02}, "structure": {"about": "In Å, from the slab's nearest atom, with z along the outward normal.", "cell_ang": [[12.274, 0.0, 0.0], [-6.137, 10.629, 0.0], [0.0, 0.0, 24.0]], "adsorbate": ["N 0.95 0.27 3.21", "H 0.05 0.52 2.81", "H 0.88 0.47 4.20", "H 1.63 0.92 2.83"], "nearest_atoms_of_the_slab": ["C 0.00 0.00 0.00", "C 1.23 0.71 0.00", "C 2.45 0.00 0.00", "C -1.23 0.71 0.01", "C 1.23 2.13 0.01", "C 0.00 -1.42 0.01", "C -1.23 2.13 0.01", "C 3.68 0.71 0.01", "C 2.45 2.84 0.01", "C 0.00 2.84 0.01", "C 3.68 2.13 0.01", "C 2.45 -1.42 0.01", "C -2.46 0.00 0.01"]}}, "orbital_levels_from_the_vacuum_eV": {"about": "An empty level within 1.2 eV of the vacuum is left out.", "r²SCAN+rVV10": {"free_adsorbate": {"highest_filled": -6.49}}}, "runs_below": "They are those on the slab with its adsorbate, and any that ran out of memory. The references' had like inputs, and are left out with their warnings. The first steps were stopped after six on purpose, which the DFT code can call a failure.", "run_times": ["relaxations with a learned potential, and not DFT (154 atoms): 13 s on one shared H100.", "search for poses with the learned potential PET-MAD-S 1.6.0 and D3 (154 atoms): 2,657 s on 16 vCPUs (AMD EPYC).", "r²SCAN+rVV10 first steps from several poses in the DFT code, 3 runs (154 atoms): 535 to 1,670 s each on 8 vCPUs (AMD EPYC).", "r²SCAN+rVV10 relaxation, 4 runs (154 atoms): 609 to 2,867 s each on 8 vCPUs (AMD EPYC).", "r²SCAN+rVV10 forces at displaced structures, for vibrations, in the DFT code (154 atoms): 2,825 s on 8 vCPUs (AMD EPYC).", "r²SCAN+rVV10 single point, 3 runs (154 atoms): 110 to 353 s each on 8 vCPUs (AMD EPYC).", "rev-vdW-DF2 and RPBE single points (154 atoms): 120 s on 8 vCPUs (AMD EPYC)."]}